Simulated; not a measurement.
{"what": "Modifying a surface, as before an etch: OH replaced by F, on α-quartz SiO₂(0001) with 9.7 geminal silanols per nm²", "coverage": "9 exchanges in the cell, which is 6.3 per nm², or 9/7 for each (1×1) cell of the unreconstructed face", "series": "The coverage changes, through 1, 5, 9 and 14 in the cell.", "method": "Plane-wave PAW DFT in our DFT code, with a smooth cutoff centred on 570 eV, a Γ-centred 2×2 mesh, a dipole correction, and Gaussian smearing of 0.02 eV, extrapolated to zero. Slabs and gases were relaxed in r²SCAN+rVV10. RPBE, rev-vdW-DF2 and HSE06 are single points on the r²SCAN+rVV10 structures and lattice, and of those only rev-vdW-DF2 has dispersion. The cell keeps the untreated lattice, so a modified layer can be strained. Energies have no zero-point, thermal or spin–orbit terms, and none is a barrier. Each slab's energy had a search for lower electronic states, spin-polarised ones included (a lighter one in HSE06). Each gas is the lowest of a few shapes, in each functional's own lowest spin, which needn't be the measured ground state.", "starting_surface": "H₂₈O₈₄Si₃₅, over 143.6 Å². The slab was cut from the bulk crystal, with five planes of Si. Its lowest layers are held at the bulk's places, and their cut bonds are capped with OH. Its top was annealed with the learned potential PET-MAD-S 1.6, and r²SCAN+rVV10 then chose among several forms.", "search": "Basin hopping with short anneals, on the learned potentials PET-MAD-XS and PET-MAD-S (1.6), which have no spin, tried 8,258 structures, with the added atoms on the surface, in its bonds and beneath it. The lowest structures with other added elements were also tried here, first on a learned potential. The surface's own atoms could move, but none was added or lost beyond the exchange, which fixes only the net composition. A structure didn't count if a molecule had come off (but for a hydride that hydrogen bonds hold), if two like added atoms had bonded, if one lay among the held atoms, or if it stood over 6 Å above the starting top. DFT calculated 16 of them and relaxed 13, with PET-MAD-S choosing the optimiser's steps. The lowest in this cell needn't be the real surface's form, nor one that it can reach.", "known_errors": "This surface's values haven't been checked against measurements. On elemental metals, r²SCAN+rVV10 overbound 14 measured adatoms by a mean 12% of their bonds (0.41 eV), and RPBE erred by 5%. Against nine measured enthalpies of reactions among main-group gases, the bare electronic energies were off by a mean 2% (0.16 eV) in r²SCAN+rVV10, 8% in RPBE, 5% in rev-vdW-DF2 and 2% in HSE06. Against four of tungsten's fluorides, which also lack spin–orbit coupling, r²SCAN+rVV10 overbound by a mean 7% (0.9 eV). Removal energies haven't been checked against measurements, and aren't etch rates. They can jump by several eV between coverages, with how well the hole heals. Of about 1,600 whose remaining atoms another calculation also reached, a fifth were over 10% lower with the rest in its lowest known form. RPBE's removal energies can be far below the others'. In one test each on Si, TiN and HfO₂, relaxing the slabs in RPBE at its own volume raised them by 1, 5 and 19% (up to 0.65 eV), which closed under a fifth of that difference. A second search, twice as hard and from another seed, ended over 0.05 eV a cell above or below the first in 3 of 78 plain overlayers, and in 33 of 76 rebuilt layers. Those 33 differed by a median 3% of the mean reaction energy (0.04 eV), and four by over 10%. On the same structures and one k-point, VASP differed from our DFT code by a mean 0.7% in both 173 reaction energies (0.01 eV) and 100 removal energies (0.03 eV).", "lowest_structure_in_r²SCAN+rVV10": "The added atoms lie on the surface, and break none of its back bonds.", "reaction_energies_eV (negative is downhill)": [{"reaction": "OH(surface) + HF(g) → F(surface) + H₂O(g)", "mean_from_the_starting_surface": {"r²SCAN+rVV10": -0.2, "RPBE": -0.3, "rev-vdW-DF2": -0.17, "HSE06": -0.22}, "methods_on_its_sign": "they agree", "mean_from_5_to_9_in_the_cell": {"r²SCAN+rVV10": -0.22, "RPBE": -0.32, "rev-vdW-DF2": -0.18, "HSE06": -0.24}}, {"reaction": "OH(surface) + 1/2 F₂(g) → F(surface) + 1/2 O₂(g) + 1/2 H₂(g)", "mean_from_the_starting_surface": {"r²SCAN+rVV10": -0.53, "RPBE": -0.64, "rev-vdW-DF2": -0.45, "HSE06": -0.51}, "methods_on_its_sign": "they agree"}], "taking_off_an_atom": {"about": "The energy to take one atom of the surface into the gas, alone or with ligands from within 5 Å. PET-MAD-S ranked up to 12 unlike atoms that have enough within that reach, mostly with only their own and the nearest others, and DFT relaxed what the easiest of those left behind. That had no further search, so each value is an upper bound on its reaction's energy in this cell. A lone atom was taken from a modified site. Bonds and moves are net changes, since a like atom can drop into the hole. Only these products were tried.", "from_this_surface": [{"leaves_as": "SiF₄(g)", "its_unpaired_electrons_in_r²SCAN+rVV10": 0, "energy_eV": {"r²SCAN+rVV10": 3.37, "RPBE": 1.97, "rev-vdW-DF2": 3.01, "HSE06": 2.62}, "methods_on_the_sign": "they agree", "bonds_cut": {"Si–O": 2, "Si–F": 2}, "net_bonds_gained_by_the_rest": {"Si–O": 2}, "its_ligands": "It had 2 of its 4 ligands, and took 2 from other atoms.", "atoms_tried": 9, "largest_move_of_the_rest_Å": 4.85}]}, "the_modified_layer": {"about": "All in r²SCAN+rVV10, as means over each group. For the surface's own atoms, two numbers are the values before and after the modification. Bonds are judged by distance. A back bond joins two of the starting surface's atoms, other than H and terminal groups, and counts as broken once it's 25% longer or another atom has gone into it. ICOHP (more negative for a stronger covalent bond, and not a bond energy) and the bond order ICOBI come from our DFT code's own, still provisional projection, and compare only between bonds of the same elements. Bader's charges are left out where their basins are in doubt. Löwdin's depend on the projection, and show only trends.", "added_atoms": [{"atoms": "9 F, bonded to 1 Si", "height_over_those_Å": 0.9, "Bader_charge_e": -0.86, "Löwdin_charge_e": -0.47, "F–Si": {"length_Å": 1.573, "ICOHP_eV": -9.09, "ICOBI": 0.68}}], "lowest_and_highest_added_atom_over_the_starting_top_Å": [-0.62, 0.25], "mean_distance_to_the_nearest_like_added_atom_Å": {"F": 2.79}, "the_surface's_atoms": [{"atoms": "5 Si, bonded to 1 F of the added atoms", "rise_Å": -0.03, "Bader_charge_e": [3.35, 3.36], "change_of_Löwdin_charge_e": 0.08, "back_bonds_an_atom": {"before": 2.0, "kept": 2.0}, "kept_back_bonds": {"to": "O", "length_Å": [1.62, 1.612], "ICOHP_eV": [-8.92, -9.06], "ICOBI": [0.742, 0.756]}}, {"atoms": "2 Si, bonded to 2 F of the added atoms", "rise_Å": -0.03, "Bader_charge_e": [3.35, 3.38], "change_of_Löwdin_charge_e": 0.16, "back_bonds_an_atom": {"before": 2.0, "kept": 2.0}, "kept_back_bonds": {"to": "O", "length_Å": [1.62, 1.606], "ICOHP_eV": [-8.92, -9.16], "ICOBI": [0.742, 0.77]}}], "broken_back_bonds_in_the_cell": 0}, "levels_eV": {"about": "The edges are the highest filled and lowest empty levels on the mesh, from the vacuum over the top face. The whole slab's are often states of its untreated back. They are a thin slab's, which may be surface states, and aren't the bulk's ionisation energy or electron affinity.", "edges": {"r²SCAN+rVV10": {"before": {"whole_slab": [-8.36, -1.91]}, "after": {"whole_slab": [-8.85, -2.33]}}, "HSE06": {"before": {"whole_slab": [-9.29, -1.64]}, "after": {"whole_slab": [-9.8, -2.1]}}}, "rise_of_the_vacuum_level_over_the_held_atoms'_potential": {"r²SCAN+rVV10": 0.49, "RPBE": 0.47, "rev-vdW-DF2": 0.46, "HSE06": 0.51}}, "other_structures": {"others_that_r²SCAN+rVV10_relaxed_to_within_0.01_to_0.2_eV_a_cell": 5, "some_with_other_sites_or_bonds (which needn't be the next lowest)": [{"r²SCAN+rVV10_energy_above_this_one_eV_a_cell": 0.5, "added_atoms": "9 F bonded to 1 Si. Broken bonds of the surface's own: 1."}]}, "structure": {"about": "Relaxed in r²SCAN+rVV10, in Cartesian Å, and without its 78 deepest atoms.", "cell": [[12.878, 0.0, 0.0], [-6.439, 11.153, 0.0], [0.0, 0.0, 29.0]], "added": ["F 4.68 7.72 11.54", "F -4.58 10.91 11.51", "F 5.46 3.00 11.47", "F 9.14 6.19 11.46", "F -0.02 9.56 11.37", "F 2.02 2.61 10.84", "F 4.77 10.60 10.82", "F 5.88 5.68 10.67", "F -3.37 8.86 10.67"], "others": ["H 8.94 1.47 11.36", "H -0.32 4.58 11.35", "O 0.63 4.80 11.34", "O 9.89 1.67 11.31", "H 6.59 0.26 11.24", "H 10.29 3.39 11.15", "H 0.88 6.55 11.14", "O 7.04 1.03 10.85", "O -2.15 4.22 10.85", "O 1.33 7.37 10.85", "Si 6.23 2.32 10.29", "Si -2.94 5.51 10.29", "Si 5.30 7.08 10.26", "Si 0.71 8.69 10.24", "Si -3.93 10.26 10.24", "Si 1.49 3.97 10.24", "Si 10.71 0.80 10.21", "O 2.78 4.81 9.76", "O -1.77 6.47 9.75", "O 7.41 3.26 9.74", "O -0.88 1.63 9.72", "O 3.74 0.00 9.72", "O 6.50 7.98 9.71", "O 1.93 9.59 9.69", "O 4.19 6.91 9.11", "O 5.17 2.06 9.10", "O -5.03 10.11 9.07", "O 8.89 5.26 9.07", "O -0.38 8.53 9.05", "O 0.55 3.68 8.96", "O 9.75 0.52 8.94", "Si 3.21 5.77 8.53", "Si 7.84 4.19 8.50", "Si 4.14 0.98 8.49", "Si -1.37 7.40 8.49", "Si 6.88 8.96 8.48", "Si -0.47 2.55 8.46", "Si 2.28 10.53 8.44", "O 2.82 1.68 7.88", "O 5.55 9.64 7.87", "O 1.92 6.45 7.85", "O 6.55 4.90 7.85", "O -2.69 8.07 7.85", "O 7.40 0.08 7.84", "O -1.78 3.25 7.84", "O 3.97 4.91 7.38", "O -0.65 6.52 7.34", "O 8.53 3.31 7.33", "O 7.63 8.13 7.31", "O 0.25 1.67 7.31", "O 4.84 0.14 7.31"]}, "run_times": ["r²SCAN+rVV10 relaxation of the starting surface in our DFT code, with other functionals' single points (147 atoms): 411 s on 16 vCPUs (AMD EPYC).", "r²SCAN+rVV10 relaxations of a gas in our DFT code, with other functionals' single points, 6 runs (2 to 5 atoms): 29 to 1,851 s each on 8 vCPUs (AMD EPYC).", "relaxations with the treatment undone, on the learned potential PET-MAD-S (1.6): 375 s on 16 vCPUs (AMD EPYC).", "HSE06 single points in our DFT code, from r²SCAN+rVV10's states, 2 runs (138 to 147 atoms): 38 to 79 s each on one H200.", "basin hopping on the learned potentials PET-MAD-XS and PET-MAD-S (1.6), 2 runs (138 atoms): 3,006 to 3,135 s each on 16 vCPUs (AMD EPYC).", "r²SCAN+rVV10 relaxations of a coverage's candidates in our DFT code, with other functionals' single points (138 atoms): 1,585 s on 16 vCPUs (AMD EPYC).", "relaxations with a learned potential, and not DFT, 3 runs (138 atoms): 1 to 2 s each on one shared H100.", "r²SCAN+rVV10 relaxations of the surfaces that products leave behind, in our DFT code, with other functionals' single points (133 atoms): 817 s on 16 vCPUs (AMD EPYC)."]}